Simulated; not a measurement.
{"series": "Reduction of Te(VI) with 1 × fluoride, at a net charge of q, to Te(IV), with a proton for each electron", "what_changes": "the net charge q, by protons", "about": "These values are gathered from the members' own records, and the series may have further members that aren't given here. A pair of members is compared in the methods that have both. The methods disagree on it if two put it in opposite orders, each by more than any stated margin, and it's otherwise too close to tell if one is within that margin. Signs are counted likewise. A percentage is null where the mean size is within the margin. Agreement between methods doesn't show that they're right.", "quantities": [{"quantity": "standard potential against the hydrogen electrode, in V, with 12 outer waters", "methods_and_checks": ["Single points in def2-TZVPD and SMD water, with any CCSD(T) in a local approximation (DLPNO) and near its basis limit, on B3LYP-D4's structures and vibrations of the lowest forms that a learned potential proposed, at 25 °C. Any CCSD(T) has ωB97M-V's outer waters. All methods share their arrangements, which scatter by about 6 kJ/mol a solute, so small differences between members may be chance. Against 76 potentials that were measured, or follow from measured constants, ωB97M-V's values with 12 outer waters were 0.20 V off on average (34% of their mean size), with a mean error of +0.12. The other methods' average misses were: PBE0-D3(BJ) 0.19, r²SCAN-D4 0.31, CCSD(T) 0.08 (on 12). Between like-charged cases that differ only in the ion or the ligand, the 104 changes were off by 35% of their measured mean size, and 96% of the 83 of 0.2 V or more had the right sign. Within one oxidation state, the 46 changes were off by 14% of their measured mean size, and 100% of the 35 of 0.2 V or more had the right sign. The check of ωB97M-V, whose marks were 0.3 V, 50% and 85%, was passed."], "members": [{"member": "q = −1", "note": "[TeOF(OH)₄]⁻ + 2 H⁺ + 2 e⁻ ⇌ [TeOF(OH)₂]⁻ + 2 H₂O. Its record lists a doubt.", "ωB97M-V": 1.01, "PBE0-D3(BJ)": 1.04, "r²SCAN-D4": 0.9, "CCSD(T)": 1.0}, {"member": "q = −2", "note": "[TeO₂F(OH)₃]²⁻ + 2 H⁺ + 2 e⁻ ⇌ [TeO₂F(OH)]²⁻ + 2 H₂O.", "ωB97M-V": 1.02, "PBE0-D3(BJ)": 1.06, "r²SCAN-D4": 0.91, "CCSD(T)": 1.03}], "agreement": {"margin": 0.05, "all methods": {"on_each_member's_sign": {"agree": 2, "disagree": 0}, "on_each_pair's_order": {"agree": 0, "disagree": 0, "too_close_to_tell": 1}}, "PBE0-D3(BJ) against ωB97M-V": {"on_each_member's_sign": {"agree": 2, "disagree": 0}, "on_each_pair's_order": {"agree": 0, "disagree": 0, "too_close_to_tell": 1}, "mean_difference": 0.035, "mean_absolute_difference_as_percent_of_the_mean_size": 3.4, "mean_absolute_difference_in_changes_between_members_as_percent_of_their_mean_size": null}, "r²SCAN-D4 against ωB97M-V": {"on_each_member's_sign": {"agree": 2, "disagree": 0}, "on_each_pair's_order": {"agree": 0, "disagree": 0, "too_close_to_tell": 1}, "mean_difference": -0.11, "mean_absolute_difference_as_percent_of_the_mean_size": 10.8, "mean_absolute_difference_in_changes_between_members_as_percent_of_their_mean_size": null}, "CCSD(T) against ωB97M-V": {"on_each_member's_sign": {"agree": 2, "disagree": 0}, "on_each_pair's_order": {"agree": 0, "disagree": 0, "too_close_to_tell": 1}, "mean_difference": 0.0, "mean_absolute_difference_as_percent_of_the_mean_size": 1.0, "mean_absolute_difference_in_changes_between_members_as_percent_of_their_mean_size": null}}}, {"quantity": "standard potential against the hydrogen electrode, in V, with no outer waters", "methods_and_checks": ["Single points in def2-TZVPD and SMD water, with any CCSD(T) in a local approximation (DLPNO) and near its basis limit, on B3LYP-D4's structures and vibrations of the lowest forms that a learned potential proposed, at 25 °C. Each species' form was chosen by ωB97M-V, allowing for outer waters, and so needn't be its lowest without them, or in another method. Against 76 potentials that were measured, or follow from measured constants, ωB97M-V's values with no outer waters were 0.47 V off on average (83% of their mean size), with a mean error of +0.43. The other methods' average misses were: PBE0-D3(BJ) 0.36, r²SCAN-D4 0.27, LC-ωPBE-D3(BJ) 0.44, CCSD(T) 0.29 (on 12). Between like-charged cases that differ only in the ion or the ligand, the 104 changes were off by 29% of their measured mean size, and 99% of the 83 of 0.2 V or more had the right sign. Within one oxidation state, the 46 changes were off by 18% of their measured mean size, and 100% of the 35 of 0.2 V or more had the right sign. The check of ωB97M-V, whose marks were 0.3 V, 50% and 85%, was missed."], "members": [{"member": "q = −1", "note": "[TeOF(OH)₄]⁻ + 2 H⁺ + 2 e⁻ ⇌ [TeOF(OH)₂]⁻ + 2 H₂O. Its record lists a doubt.", "ωB97M-V": 1.05, "PBE0-D3(BJ)": 1.06, "r²SCAN-D4": 0.91, "LC-ωPBE-D3(BJ)": 1.01, "CCSD(T)": 1.04}, {"member": "q = −2", "note": "[TeO₂F(OH)₃]²⁻ + 2 H⁺ + 2 e⁻ ⇌ [TeO₂F(OH)]²⁻ + 2 H₂O.", "ωB97M-V": 0.99, "PBE0-D3(BJ)": 1.0, "r²SCAN-D4": 0.84, "LC-ωPBE-D3(BJ)": 0.96, "CCSD(T)": 1.0}], "agreement": {"margin": 0.05, "all methods": {"on_each_member's_sign": {"agree": 2, "disagree": 0}, "on_each_pair's_order": {"agree": 0, "disagree": 0, "too_close_to_tell": 1}}, "PBE0-D3(BJ) against ωB97M-V": {"on_each_member's_sign": {"agree": 2, "disagree": 0}, "on_each_pair's_order": {"agree": 1, "disagree": 0}, "mean_difference": 0.01, "mean_absolute_difference_as_percent_of_the_mean_size": 1.0, "mean_absolute_difference_in_changes_between_members_as_percent_of_their_mean_size": 0.0}, "r²SCAN-D4 against ωB97M-V": {"on_each_member's_sign": {"agree": 2, "disagree": 0}, "on_each_pair's_order": {"agree": 1, "disagree": 0}, "mean_difference": -0.145, "mean_absolute_difference_as_percent_of_the_mean_size": 14.2, "mean_absolute_difference_in_changes_between_members_as_percent_of_their_mean_size": 16.7}, "LC-ωPBE-D3(BJ) against ωB97M-V": {"on_each_member's_sign": {"agree": 2, "disagree": 0}, "on_each_pair's_order": {"agree": 0, "disagree": 0, "too_close_to_tell": 1}, "mean_difference": -0.035, "mean_absolute_difference_as_percent_of_the_mean_size": 3.4, "mean_absolute_difference_in_changes_between_members_as_percent_of_their_mean_size": 16.7}, "CCSD(T) against ωB97M-V": {"on_each_member's_sign": {"agree": 2, "disagree": 0}, "on_each_pair's_order": {"agree": 0, "disagree": 0, "too_close_to_tell": 1}, "mean_difference": 0.0, "mean_absolute_difference_as_percent_of_the_mean_size": 1.0, "mean_absolute_difference_in_changes_between_members_as_percent_of_their_mean_size": 33.3}}}]}